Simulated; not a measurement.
{"material": "amorphous Ge₃₅Sb₃₁Se₂₅S₉", "nominal_atomic_percent": {"Ge": 35.0, "S": 9.0, "Sb": 31.0, "Se": 25.0}, "how_its_cells_were_made": "A learned potential (a NEP) cooled 6 melts of about 100 atoms (starting temperature 1200 K) at 0.7 K/ps, under 0.3 GPa, and another, PET-MAD, annealed them. VASP, in r²SCAN+rVV10 without spin, then relaxed each glass's atoms and volume at 0 K. The melts were cooled under a load, which was chosen to bring six trial glasses near their measured densities. So fast a quench leaves more disorder than a real glass has, and the composition may really crystallise or unmix.", "cell": "Number 3 of 6. One cell's values scatter about the glass's.", "atoms_in_the_cell": {"Ge": 34, "S": 9, "Sb": 30, "Se": 24}, "structure": {"method": "A learned potential's quench, last relaxed in r²SCAN+rVV10 by our DFT code.", "cubic_cell_side_angstrom": 13.908, "positions_angstrom": {"Ge": [[10.87, 13.82, 0.76], [12.75, 12.19, 12.01], [7.83, 11.17, 11.1], [0.63, 4.03, 1.41], [5.71, 8.24, 8.94], [12.68, 5.64, 5.08], [9.41, 3.59, 12.84], [6.28, 13.14, 10.51], [3.76, 1.33, 8.17], [6.18, 4.29, 13.7], [10.13, 12.82, 8.25], [12.74, 9.23, 13.59], [0.63, 9.55, 5.18], [8.29, 8.41, 8.85], [11.97, 7.3, 6.91], [8.32, 5.41, 6.73], [5.45, 13.57, 4.03], [12.84, 5.37, 12.55], [9.42, 12.32, 3.81], [11.53, 8.92, 10.37], [4.5, 0.67, 0.3], [13.06, 13.04, 4.08], [4.22, 10.67, 12.39], [5.52, 4.63, 8.84], [9.8, 1.79, 5.82], [7.61, 13.23, 7.33], [3.18, 2.83, 0.18], [6.77, 10.49, 2.29], [4.48, 4.79, 6.65], [0.59, 5.11, 8.39], [7.32, 12.39, 5.08], [4.4, 13.22, 12.08], [2.69, 10.52, 4.21], [9.47, 7.56, 6.88]], "S": [[10.68, 5.41, 13.84], [7.73, 4.9, 8.86], [12.98, 7.65, 11.82], [11.14, 10.42, 12.2], [11.27, 1.85, 13.47], [12.73, 12.6, 0.43], [0.63, 10.64, 12.65], [10.41, 3.6, 10.73], [8.4, 10.65, 8.84]], "Sb": [[11.68, 1.53, 11.02], [2.11, 11.83, 9.18], [1.68, 10.54, 1.76], [4.04, 8.19, 4.03], [3.05, 8.02, 1.25], [12.88, 11.74, 8.66], [2.49, 6.72, 7.15], [13.52, 13.73, 6.7], [3.99, 9.23, 7.17], [1.44, 0.47, 3.44], [9.36, 10.8, 1.6], [10.62, 10.6, 5.5], [9.04, 8.46, 4.43], [7.36, 1.93, 6.85], [7.91, 7.3, 13.86], [1.11, 1.79, 8.85], [12.65, 10.44, 3.48], [7.48, 1.61, 10.25], [2.13, 9.54, 11.01], [6.56, 9.84, 4.92], [5.51, 9.11, 0.37], [2.0, 13.3, 0.89], [6.24, 2.25, 4.03], [7.06, 1.7, 13.71], [5.02, 12.74, 8.2], [13.77, 9.18, 7.68], [10.84, 0.62, 3.4], [3.12, 12.93, 5.25], [10.61, 4.68, 2.37], [1.27, 7.01, 4.57]], "Se": [[0.86, 2.43, 13.55], [2.19, 13.62, 11.14], [9.47, 7.6, 10.76], [11.41, 1.14, 7.67], [6.31, 5.66, 5.36], [4.87, 2.62, 10.0], [0.37, 6.17, 0.5], [8.13, 1.88, 2.32], [2.77, 3.74, 2.44], [6.94, 5.61, 1.7], [9.76, 13.66, 10.62], [12.78, 3.21, 2.78], [5.37, 12.39, 1.91], [3.87, 2.52, 6.04], [1.51, 4.05, 10.27], [5.93, 9.44, 11.06], [7.42, 5.54, 12.05], [8.87, 12.72, 13.84], [11.72, 6.88, 3.16], [10.19, 4.22, 5.72], [0.47, 3.33, 6.82], [4.51, 6.44, 10.02], [3.99, 4.8, 12.98], [12.34, 5.93, 8.89]]}}, "density": {"method": "The volume that VASP's r²SCAN+rVV10 gave after the learned potential's quench.", "known_error": "It was about 4% under the measured density in 32 chalcogenide glasses and films.", "g_per_cm3": 5.13}, "thermal_conductivity": {"method": "Calculated by the harmonic theory of Allen and Feldman, in r²SCAN+rVV10 without spin, by our plane-wave PAW DFT code. That relaxed the cell's atoms again at its volume, to 0.003 eV/Å, and found its force constants by perturbation theory, at 300 eV and Γ. They were interpolated to 4×4×4 wavevectors. The long-ranged forces of the Born charges are left out in this cell, where the filled and empty levels at that k-point, which may be a defect's, lie within 0.5 eV, and the levels there are smeared by 0.05 eV. A mode's diffusivity sums its couplings to the others by the heat flux, and we gave that sum's delta function a Gaussian's standard deviation of 0.42 meV, which is four spacings of the lower half of the modes. The modes have Bose–Einstein statistics, and the structure is frozen at every temperature. Anharmonicity, the long free paths of sound waves, any electrons' heat and a film's interfaces are left out.", "known_error": "It usually reads low, and it failed its check on changes. For about 35 chalcogenide glasses and films at room temperature, it gave a median of about 0.75 of the measured value, and 0.6 to 1.15 for eight in ten. Most bulk selenides read about 0.7, as did Ge₂Sb₂Te₅, the best-measured film, while one laboratory's films and two Te-rich glasses mostly read high. It followed the changes among bulk Ge–Ga–Se glasses, but among like tellurides it did worse than assuming none. Other temperatures are unchecked, and many such glasses soften or crystallise below 600 K.", "at_300_k_w_per_m_k": 0.181, "along_x_y_and_z_at_300_k_w_per_m_k": [0.206, 0.184, 0.153], "by_temperature_w_per_m_k": {"100 K": 0.164, "150 K": 0.174, "200 K": 0.178, "250 K": 0.18, "300 K": 0.181, "400 K": 0.182, "500 K": 0.182, "600 K": 0.183}}, "run_times": ["r²SCAN+rVV10 relaxation, perturbation theory and Allen–Feldman sums in our DFT code (97 atoms): 788 s on 16 vCPUs (AMD EPYC)."]}